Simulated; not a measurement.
{"formula": "K2RuCl2F4", "space_group": "C2/m", "property": "magnetic ground state among collinear orders", "method": {"name": "r²SCAN", "program": "dft", "known_error": "On insulators without a U in our tests, it told rightly whether a magnet has a net moment or is an antiferromagnet in 124 of 135, missed measured ordered moments by 0.4 μB on average, and gave an order to 9 of 22 that really have none. Its competing phases and elements may have used any of our builds. Put on one zero, their energies agreed within 0.13 meV per atom in nine of ten, but about one magnetic run in fifty ended in another state."}, "notes": ["The moments are spins alone, and a site's is that within a sphere whose radius is about 0.4 of its atom's shortest bond. That holds only a third to three quarters of a 4d or 5d ion's spin.", "A label such as F2 counts that element's sites, in the structure's order.", "The crystal's structure is within 0.1 Å of space group I4/m."], "caution": "Some of these results are doubtful; see the notes after them.", "values": {"magnetic_order": "antiferromagnetic", "kind_of_order_is_decided_in_this_method": false, "net_moment_μB_per_formula_unit": 0.0, "site_moments_μB": {"Ru": [1.18, -1.18], "F2": [0.07, -0.07], "F1": [0.07, -0.07]}, "list_of_orders": [{"order": "spins opposed in all of the Ru–Ru pairs at 6.43 Å, none at 6.45 Å, all at 6.69 Å and all at 6.72 Å", "energy_meV_per_magnetic_atom": -0.3}, {"order": "spins opposed in all of the Ru–Ru pairs at 6.43 Å, all at 6.45 Å, none at 6.69 Å and none at 6.72 Å", "energy_meV_per_magnetic_atom": -0.2}, {"order": "the ground state's order (spins opposed in 3/4 of the Ru–Ru pairs at 6.43 Å, 1/4 at 6.45 Å, all at 6.69 Å and half at 6.72 Å)", "energy_meV_per_magnetic_atom": -0.2}, {"order": "spins opposed in half of the Ru–Ru pairs at 6.43 Å, half at 6.45 Å, none at 6.69 Å and all at 6.72 Å", "energy_meV_per_magnetic_atom": -0.2}, {"order": "parallel spins", "energy_meV_per_magnetic_atom": 0}]}, "structure": {"cell": {"a": 9.46, "b": 8.723, "c": 6.687, "beta": 134.7}, "sites": [["K", "4g", 0, 0.2495, 0], ["Ru", "2c", 0, 0, 0.5], ["Cl", "4h", 0, 0.2691, 0.5], ["F", "4i", 0.0556, 0, 0.2734], ["F", "4i", 0.2818, 0, 0.8251]], "relaxed_in": "r²SCAN", "starting_structure": "a calculated one from the Alexandria database"}, "ground_state": {"method": "r²SCAN", "program": "dft", "energy_above_hull_meV_per_atom": 0}, "notes_on_the_results": {"notes": ["By their coarse meshes of k-points, the list's energies can be several meV off.", "The lowest orders that were compared lie within 1 meV per magnetic atom of each other, so in this method the crystal would order only below about 10 K, if at all, unless other pairs of spins couple more strongly.", "The crystal's relaxation began in space group I4/mmm with 9 atoms in the primitive cell, and didn't keep that symmetry.", "The magnetic order is undecided, since the lowest states are too close to rank with confidence. One of them has a net moment of 2.0 μB per formula unit, and the values are for another. Spins are opposed in half of the Ru–Ru pairs at 6.44 Å and in all at 6.69 Å. With its spins parallel, the net moment is 2.00 μB per formula unit, which counts the spin outside the spheres too.", "This is the lowest state found from 20 collinear starts. The list's distances and energies, per Ru, are from rougher runs with fewer k-points, on one structure close to the final one. With the two compared states relaxed and with the full k-points, this state lies 0.2 meV per Ru below parallel spins. The order that is lowest in the list has no final run to set against this one, so the pattern of the opposed spins is in doubt. The gap depends on the order: in r²SCAN and on the same k-points, another state, with a net moment of 2.0 μB per formula unit, has a gap that is 0.06 eV narrower. The list leaves out further states, from −0.1 up.", "Parallel spins gain 411 meV per Ru on leaving the crystal's symmetry, under which the electrons share a degenerate level's orbitals equally. That comes from filling some of those orbitals rather than others, together with the distortion, and mostly from the filling if the atoms hardly move. The comparison of the orders allows for it.", "Without a U, the gap in r²SCAN of a compound with moments on an open d shell can be several times too narrow.", "The ground state leaves out spin–orbit coupling, which is strong on Ru, and can change or remove the moments, and with them the order and any gap."]}}